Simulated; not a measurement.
{"material": "amorphous Ta₇₆Zr₂₄ oxide", "family": "optical oxide films and glasses", "design": {"base": "Ta", "second": "Zr", "second_percent": 24, "third": null, "third_percent": 0, "fourth": null, "fourth_percent": 0}, "nominal_atomic_percent": {"O": 70.41, "Ta": 22.49, "Zr": 7.1}, "method": "One cell of this glass, which learned potentials quenched from the melt and DFT then relaxed. One cell's values scatter about the glass's. Springs kept the hot anions from pairing. So fast a quench leaves more disorder than a real glass has, and the composition may really crystallise or unmix. VASP then calculated the cells in r²SCAN+rVV10 at one k-point, without spin. A cell counts as relaxed if no force is over 0.15 eV/Å. A learned potential proposes how the ions follow a strain or a field, and directions in which it slides are pinned. That can leave one cell's modulus a fifth too high. The moduli are Voigt's averages, an upper bound. Neighbours are counted within 1.32 times the cation's usual distance to its three nearest anions, and their means are over the cations. The mean bond length averages each kind of bond's median. The formation energy is from the elements' crystals and molecules, whose runs had their own cutoff and k-meshes, with no correction. The electrons' responses are plain r²SCAN's. The spectrum is of independent electrons on a finer mesh, with the empty bands raised by HSE06's shift. Tauc's line is fitted where α is 30,000 to 200,000 per cm, and no gap is given where it ends well below the cells' lowest transitions. The index is at 633 nm, from ε∞ in a finite field, with that spectrum's dispersion.", "check_against_measurements": {"summary": "Against measurements on dense films and bulk glasses of oxides and oxynitrides, this method's mean error, and its root-mean-square error in a change, were: density 1% low and 5% (45 cases); Young's modulus 18% low and 21% (29 cases); index 1% high and 3% (34 cases); dielectric constant κ 3% low and 37% (76 cases); Tauc gap 13% low and 23% (31 cases, and 1 with no value). Over amorphous materials of all sorts, they were 1% high and 2% for 50 bond lengths, and 1% high and 13% for 53 coordination numbers. No formation energy or thermal conductivity was compared.", "properties": {"density": {"bar": "met", "least_change_taken_as_resolved": "12%"}, "Young's modulus": {"bar": "missed, with an error in a change of 21% (23% among films), against a bar of 11% and 64% for predicting no change", "least_change_taken_as_resolved": "26%"}, "refractive index": {"bar": "missed, with an error in a change of 4.1% among films, against a bar of 3.5% and 19% for predicting no change", "least_change_taken_as_resolved": "7%"}, "dielectric constant κ": {"bar": "missed, with an error in a change of 37% (45% among films), against a bar of 15% and 90% for predicting no change", "least_change_taken_as_resolved": "57%"}, "Tauc gap": {"bar": "missed, with an error in a change of 23%, against a bar of 9% and 39% for predicting no change", "least_change_taken_as_resolved": "26%"}, "mean bond length": {"bar": "missed, with an error in a change of 2.7% among films, against a bar of 2% and 22% for predicting no change", "least_change_taken_as_resolved": "4%"}, "mean coordination number": {"bar": "missed, with an error in a change of 13% (15% among films), against a bar of 10% and 69% for predicting no change", "least_change_taken_as_resolved": "17%"}}}, "atoms_in_the_cell": {"O": 69, "Ta": 22, "Zr": 7}, "density_g_per_cm3": 6.882, "youngs_modulus_gpa": 73.512, "mean_coordination": 5.69, "mean_bond_length_angstrom": 1.995, "formation_energy_ev_per_atom": -3.13, "bulk_modulus_gpa": 62.131, "shear_modulus_gpa": 28.213, "failures": [], "structure_from_the_learned_potential": {"cubic_cell_side_angstrom": 11.172, "positions_angstrom": {"O": [[1.832, 2.763, 9.514], [3.935, 2.195, 6.232], [6.513, 2.281, 2.785], [0.345, 6.341, 10.802], [1.783, 7.412, 1.803], [2.772, 10.034, 2.119], [8.647, 6.621, 9.428], [3.264, 1.502, 0.879], [7.825, 10.051, 9.983], [8.551, 0.37, 7.666], [1.985, 7.049, 5.885], [3.246, 8.48, 7.397], [2.766, 4.497, 6.787], [4.338, 0.72, 3.423], [6.775, 7.784, 10.511], [2.272, 8.88, 9.803], [4.805, 9.572, 10.099], [5.912, 8.641, 1.889], [6.322, 6.968, 5.213], [4.938, 6.23, 7.377], [11.111, 4.26, 6.138], [1.493, 2.312, 4.39], [8.455, 0.145, 3.486], [10.614, 0.579, 5.845], [1.736, 8.775, 4.056], [0.094, 2.833, 0.886], [3.943, 4.279, 9.053], [8.58, 1.003, 0.321], [10.106, 5.149, 3.309], [1.033, 0.548, 11.078], [9.555, 2.444, 9.712], [2.505, 4.063, 0.723], [0.544, 9.16, 0.252], [5.091, 4.491, 4.942], [8.048, 8.457, 3.756], [5.213, 3.268, 0.232], [9.562, 6.771, 5.107], [2.199, 4.942, 4.142], [6.915, 1.709, 5.459], [0.817, 9.823, 7.71], [10.947, 9.256, 5.629], [8.584, 4.361, 0.256], [2.196, 6.469, 8.952], [0.031, 10.726, 2.901], [8.585, 9.847, 5.851], [9.465, 2.829, 4.886], [6.904, 8.354, 7.432], [6.065, 5.783, 1.048], [4.179, 7.942, 3.965], [1.31, 2.145, 7.136], [8.713, 6.946, 1.16], [4.105, 3.378, 2.607], [7.533, 5.89, 3.287], [7.972, 4.82, 6.086], [5.985, 3.616, 7.428], [6.846, 1.814, 9.136], [4.115, 5.921, 2.629], [10.511, 8.284, 2.851], [4.387, 1.899, 8.705], [5.737, 9.824, 4.897], [2.778, 10.414, 5.63], [5.823, 0.321, 0.888], [9.008, 2.697, 2.413], [3.514, 6.288, 0.039], [2.544, 0.041, 8.972], [10.405, 11.005, 9.174], [5.105, 10.773, 7.538], [6.603, 4.935, 9.701], [9.552, 8.772, 8.122]], "Ta": [[2.935, 2.895, 7.925], [7.994, 1.866, 3.857], [1.029, 9.35, 2.129], [1.822, 7.23, 10.893], [1.636, 9.016, 6.099], [0.186, 2.326, 5.659], [1.785, 2.405, 0.147], [7.049, 8.728, 5.492], [7.671, 5.989, 11.006], [3.046, 6.306, 7.398], [0.962, 10.381, 9.842], [9.168, 6.791, 3.014], [9.425, 2.722, 0.612], [8.535, 0.929, 9.532], [4.216, 4.857, 1.041], [10.044, 10.39, 7.2], [7.947, 8.316, 8.983], [3.821, 9.909, 8.585], [4.915, 1.619, 1.9], [5.578, 3.416, 9.487], [9.652, 4.911, 5.19], [6.112, 5.172, 6.259]], "Zr": [[3.785, 9.974, 3.92], [6.264, 9.659, 0.24], [5.737, 1.474, 7.012], [9.731, 9.832, 4.015], [3.315, 3.395, 4.467], [5.861, 6.977, 2.936], [2.513, 6.811, 3.643]]}}, "structure_relaxed_by_dft": {"cubic_cell_side_angstrom": 11.136, "positions_angstrom": {"O": [[1.784, 2.746, 9.465], [3.938, 2.158, 6.221], [6.47, 2.296, 2.774], [0.317, 6.252, 10.819], [1.772, 7.397, 1.798], [2.789, 9.989, 2.086], [8.633, 6.598, 9.397], [3.244, 1.484, 0.832], [7.82, 10.033, 9.951], [8.493, 0.38, 7.629], [1.981, 6.995, 5.876], [3.252, 8.408, 7.385], [2.725, 4.433, 6.749], [4.271, 0.766, 3.411], [6.757, 7.774, 10.484], [2.267, 8.853, 9.755], [4.803, 9.525, 10.094], [5.895, 8.636, 1.928], [6.293, 6.948, 5.184], [4.918, 6.198, 7.348], [11.095, 4.22, 6.117], [1.489, 2.267, 4.346], [8.396, 0.137, 3.463], [10.525, 0.541, 5.743], [1.743, 8.757, 4.044], [0.107, 2.854, 0.956], [3.895, 4.266, 8.997], [8.579, 1.002, 0.327], [10.122, 5.154, 3.285], [0.982, 0.541, 11.073], [9.547, 2.469, 9.687], [2.492, 4.063, 0.687], [0.533, 9.098, 0.223], [5.085, 4.455, 4.902], [8.042, 8.426, 3.761], [5.209, 3.257, 0.223], [9.567, 6.762, 5.111], [2.21, 4.889, 4.126], [6.893, 1.72, 5.444], [0.836, 9.833, 7.683], [10.921, 9.203, 5.629], [8.531, 4.358, 0.26], [2.129, 6.434, 8.934], [0.055, 10.722, 2.895], [8.562, 9.806, 5.847], [9.434, 2.829, 4.851], [6.882, 8.321, 7.406], [6.051, 5.772, 1.072], [4.158, 7.909, 3.954], [1.284, 2.041, 7.091], [8.678, 6.974, 1.155], [4.078, 3.382, 2.568], [7.544, 5.854, 3.297], [7.96, 4.818, 6.086], [5.964, 3.604, 7.401], [6.829, 1.825, 9.107], [4.087, 5.905, 2.622], [10.497, 8.285, 2.848], [4.381, 1.894, 8.687], [5.719, 9.833, 4.875], [2.804, 10.367, 5.637], [5.814, 0.339, 0.873], [8.95, 2.723, 2.405], [3.493, 6.298, 0.045], [2.562, 0.064, 8.978], [10.367, 11.013, 9.119], [5.108, 10.713, 7.547], [6.53, 4.987, 9.667], [9.546, 8.742, 8.094]], "Ta": [[2.898, 2.835, 7.882], [7.948, 1.868, 3.843], [1.036, 9.334, 2.105], [1.773, 7.193, 10.854], [1.651, 8.967, 6.085], [0.176, 2.292, 5.61], [1.757, 2.403, 0.141], [7.02, 8.709, 5.465], [7.641, 5.988, 10.967], [3.023, 6.24, 7.397], [0.968, 10.359, 9.8], [9.163, 6.781, 2.995], [9.41, 2.734, 0.62], [8.533, 0.939, 9.502], [4.203, 4.851, 1.032], [10.013, 10.365, 7.171], [7.933, 8.299, 8.95], [3.808, 9.844, 8.586], [4.881, 1.637, 1.869], [5.551, 3.43, 9.438], [9.638, 4.901, 5.173], [6.093, 5.152, 6.229]], "Zr": [[3.792, 9.945, 3.902], [6.272, 9.638, 0.269], [5.756, 1.44, 7.031], [9.723, 9.84, 4.02], [3.317, 3.329, 4.449], [5.839, 6.942, 2.94], [2.48, 6.765, 3.632]]}}, "run_times": ["melt and quench on the learned potential PET-MAD-S 1.6 (with VASP's single points, to correct its pressure), 6 runs (98 atoms): 6,289 to 7,630 s each on 4 vCPUs (AMD EPYC, Intel Xeon).", "r²SCAN+rVV10 relaxation in VASP, 6 runs (98 atoms): 571 to 1,982 s each on 16 vCPUs (AMD EPYC).", "r²SCAN response to a field in VASP, 4 runs (98 atoms): 2,167 to 2,618 s each on 16 vCPUs (AMD EPYC).", "r²SCAN+rVV10 force constants in VASP, 4 runs (98 atoms): 397 to 826 s each on 16 vCPUs (AMD EPYC, Intel Xeon).", "r²SCAN+rVV10 elastic constants in VASP, 6 runs (98 atoms): 988 to 1,693 s each on 16 vCPUs (AMD EPYC, Intel Xeon).", "HSE06 levels in VASP, 4 runs (98 atoms): 252 to 297 s each on 16 vCPUs (AMD EPYC).", "r²SCAN optical spectrum in VASP, 4 runs (98 atoms): 672 to 1,250 s each on 16 vCPUs (AMD EPYC, Intel Xeon).", "r²SCAN response to a field in VASP (again, by damped steps, as the Born charges had missed their sum rule) (98 atoms): 3,393 s on 16 vCPUs (AMD EPYC)."]}